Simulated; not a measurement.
{"formula": "Ag2GeTeO6", "space_group": "R3", "property": "lattice thermal conductivity", "of": {"temperature_K": 600}, "method": {"name": "the phonons' Boltzmann equation by relaxation times, with three-phonon and isotope scattering, and wave-like tunnelling between branches, on forces from r²SCAN", "program": "The DFT code and phono3py 4.13, with our own scripts for the force constants", "known_error": "In our tests near 300 K, some in PBEsol, crystals that were too anharmonic for this method or had imaginary modes came out at 0.3 to 4 times the measured value."}, "notes": ["The crystal is taken as perfectly ordered, and any mixing of its elements on one kind of site, as in a solid solution, would usually lower the conductivity, and greatly if their masses differ widely.", "An element's sites are numbered in the order in which the structure lists them.", "Wavevectors q are in the reciprocal axes of the conventional cell.", "The values leave out spin–orbit coupling.", "The remaining notes are on the crystal's structure and ground state.", "r²SCAN puts Cu's and Ag's filled d levels too high, so such a compound's gap is typically 0.8 to 1.5 eV too narrow, and can close."], "caution": "Some of these results are doubtful; see the notes after them.", "values": {"conductivity_W_per_m_K": null}, "structure": {"cell": {"a": 5.115, "c": 17.043}, "sites": [["Ag", "3a", 0, 0, 0], ["Ag", "3a", 0, 0, 0.2862], ["Ge", "3a", 0, 0, 0.4788], ["Te", "3a", 0, 0, 0.8062], ["O", "9b", 0.0096, 0.3891, 0.0786], ["O", "9b", 0.0504, 0.7169, 0.5388]], "relaxed_in": "r²SCAN", "starting_structure": "a calculated one, made by putting other elements into a structure from the Materials Project or the Crystallography Open Database and relaxing it with the learned potential PET-OMat"}, "ground_state": {"method": "r²SCAN", "program": "dft", "energy_above_hull_meV_per_atom": 0, "magnetic_order": "none"}, "notes_on_the_results": {"notes": ["The conductivity isn't settled, since the fitted force constants give imaginary phonons, among them one of 4i cm⁻¹ at q = (0, 0, 3/4) (in the Brillouin zone of R3), moving the atoms mostly perpendicular to c, with 35% of its kinetic energy on Ag (20% on Ag2 and 15% on Ag1), 28% on Te, 21% on O (10% on O1 and 10% on O2) and 16% on Ge, which may be the fit's error or a real instability.", "With the imaginary modes simply left out, phono3py gives 1.3 W/(m K) at 600 K, as a mean over directions, with principal values from 0.64 to 1.7. That is by relaxation times and tunnelling, and without four-phonon scattering. It may be far off, and counts as no value. In our test in DFT, five real crystals with modes of up to 110i cm⁻¹ came out at 0.3 to 1.9 times their measured conductivities.", "In its harmonic spectrum, by frozen waves, a mode at Γ or on the zone's boundary is too soft, beside the calculation's noise, to be sure of its frequency or that it's real."]}, "run_times": {"this_property": ["Drawing of randomly displaced supercells: 1 s on 4 vCPUs (Intel Xeon).", "r²SCAN single point, 78 runs: from 12 s (30 atoms, 12 k-points) to 34 s (50 atoms, 2×2×2 k-mesh) on 4 vCPUs (AMD EPYC), summing to 33 min.", "r²SCAN single point, 68 runs: from 8 s (40 atoms, 16 k-points) to 24 s (50 atoms, 3×3×3 k-mesh) on 16 vCPUs, summing to 16 min.", "r²SCAN DFPT permittivity and Born charges with their ground state (10 atoms, 196 k-points, further k-points of its own for the field's response): 42 s on 16 vCPUs (AMD EPYC).", "phono3py, harmonic phonons, after a fit of force constants to given forces (10 atoms, 1,089 q-points): 57 s on 16 vCPUs (Intel Xeon).", "phono3py, phonon Boltzmann transport by relaxation times with three-phonon scattering, after a fit of force constants to given forces (10 atoms, 1,089 q-points): 2.6 min on 16 vCPUs (Intel Xeon).", "Together these used 7.5 vCPU-hours."]}}